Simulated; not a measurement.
{"formula": "La2Si2O7", "space_group": "P1", "property": "point defect", "of": {"defect": "interstitial La"}, "method": {"name": "r²SCAN supercell at one k-point, searched from several starting structures in PBEsol, corrected for its size, and set against HSE06's band edges", "program": "VASP 6.6.1, with our DFT code for the band edges and the permittivity, and pydefect 0.10.1 for the correction"}, "notes": ["Charges from +3 to −1 were calculated, in a supercell of 66 atoms whose images lie 9.6 Å apart. There, at one mean-value k-point, away from Γ, VASP relaxed 17 defect structures with PBEsol, and then, with r²SCAN, the best at each charge that the defect held. A relaxation stops, often at its first step in the second functional, once it is predicted to gain under 4 meV more in the first or 8 meV in the second, and that gain is counted. One that runs out of steps may have up to 50 meV left. The size correction (after Kumagai and Oba) uses a static permittivity of 11.5 to 14.9 by axis.", "The remaining notes are on the crystal's structure and ground state.", "The gap in r²SCAN is typically 20 to 30% too narrow, by our tests."], "caution": "Some of these results are doubtful; see the notes after them.", "structure": {"cell": {"a": 6.768, "b": 6.952, "c": 6.988, "alpha": 63.68, "beta": 88.03, "gamma": 88.82}, "sites": [["La", "1a", 0, 0, 0], ["La", "1a", 0.0624, 0.5271, 0.481], ["La", "1a", 0.3081, 0.003, 0.4921], ["La", "1a", 0.5745, 0.4412, 0.8538], ["Si", "1a", 0.1111, 0.4818, 0.9661], ["Si", "1a", 0.4614, 0.8725, 0.0539], ["Si", "1a", 0.5766, 0.4371, 0.3561], ["Si", "1a", 0.8082, 0.0183, 0.497], ["O", "1a", 0.0267, 0.6077, 0.0987], ["O", "1a", 0.2397, 0.6227, 0.7421], ["O", "1a", 0.2565, 0.2794, 0.0967], ["O", "1a", 0.3138, 0.9631, 0.857], ["O", "1a", 0.3205, 0.8202, 0.2652], ["O", "1a", 0.3667, 0.3552, 0.4779], ["O", "1a", 0.5556, 0.6257, 0.107], ["O", "1a", 0.6385, 0.0407, 0.01], ["O", "1a", 0.6437, 0.8488, 0.6441], ["O", "1a", 0.6755, 0.2317, 0.3233], ["O", "1a", 0.7085, 0.5079, 0.4982], ["O", "1a", 0.9316, 0.3906, 0.874], ["O", "1a", 0.9541, 0.9165, 0.3747], ["O", "1a", 0.9636, 0.1155, 0.6073]], "relaxed_in": "r²SCAN", "starting_structure": "a guess, made by putting other elements into another crystal's structure, and relaxing or resizing it with learned potentials"}, "values": {"host_band_gap_eV": 6.16, "stable_charges": null, "transition_levels": [{"charges": "+3/+2", "above_valence_band_eV": 4.48, "below_conduction_band_eV": 1.68}, {"charges": "+2/+1", "above_valence_band_eV": null, "below_conduction_band_eV": null}, {"charges": "+1/0", "above_valence_band_eV": null, "below_conduction_band_eV": null}, {"charges": "0/-1", "above_valence_band_eV": null, "below_conduction_band_eV": null}], "formation_energy_with_fermi_level_at_valence_band_top_eV": {"+3": -6.33, "+2": -1.85, "+1": null, "0": 7.19, "-1": null}, "formation_energy_with_fermi_level_in_mid_gap_eV": 2.91, "growth_for_these_energies": {"favours_the_defect": "most", "chemical_potentials_from_elements_at_0_K_eV": {"La": -2.71}, "in_equilibrium_with": ["elemental Si", "solid La₂SiO₅ from the Materials Project"]}, "opposite_growth": {"chemical_potentials_from_elements_at_0_K_eV": {"La": -8.38}, "in_equilibrium_with": ["O₂ gas at 1000 K and 1 bar", "solid SiO₂ from the Materials Project"], "adds_to_formation_energy_eV": 5.67}, "unpaired_electrons": {"+3": 0, "+2": 1, "+1": 0, "0": 1, "-1": null}}, "ground_state": {"method": "r²SCAN", "program": "our DFT code", "energy_above_hull_meV_per_atom": 18, "magnetic_order": "none"}, "notes_on_the_results": {"notes": ["Aligned by the mean electrostatic potential, HSE06's valence-band top lies 0.78 eV below r²SCAN's, and its conduction-band bottom 0.36 eV above r²SCAN's, whose gap is 5.02 eV with the supercell's settings. Unless it is said below, a deep level stays put while those edges move, so its depth changes by that edge's shift.", "At a charge of −1 the electron has a wide orbital made of the band's own states, so that electron's energy is counted from the conduction-band bottom, and moves with it from r²SCAN to HSE06. It isn't clear whether one of its orbitals shifts with a band edge from r²SCAN to HSE06, which leaves its acceptor level (between 5.64 and 6.00 eV above the valence-band top) unsettled.", "At a charge of +3, it has 7 O at 2.33 to 2.60 Å and 1 Si at 2.73 Å, and one Si atom has moved 1.1 Å away from it. At a charge of +2, with one unpaired electron and 68% of the atoms' spin on two La, it has 7 O at 2.38 to 2.58 Å and 1 Si at 2.72 Å, and one Si atom has moved 1.1 Å away from it. At a charge of 0, with one unpaired electron and 79% of the atoms' spin on two La, it has 6 O at 2.44 to 2.79 Å, 2 Si at 2.85 to 2.96 Å and 1 La at 2.92 Å, and one O atom has moved 1.0 Å away from it. At a charge of −1, with two unpaired electrons and 59% of the atoms' spin on three La, it has 7 O at 2.45 to 2.93 Å, 2 Si at 2.85 to 2.99 Å and 1 La at 2.97 Å, and one O atom has moved 1.1 Å away from it.", "At a charge of +1 it or the atoms near it can rearrange, but the best such structure that was found misses being stable by 0.37 eV where it comes nearest: it has 5 O at 2.26 to 2.64 Å, and one La atom has moved 1.3 Å away from it.", "From its element at 0 K, whatever else that would form, it costs 2.71 eV less.", "The following capture's numbers are only for information, and aren't settled, since the energy of one of its two charges isn't. At a charge of 0 the defect can capture a hole from the valence-band top, which frees 4.15 eV. Its luminescence isn't settled, since with the atoms held the charge of +1 came out below its relaxed state, so these numbers are only for information. The relaxation is −0.42 eV within the cell, and −0.07 eV with the correction for its size, which would put the emission's peak at 4.22 eV. This capture is at the level (+1/0), 4.15 eV above the valence-band top and 2.01 eV below the conduction-band bottom. That isn't among the levels above, since the state at a charge of +1 misses being stable by 0.37 eV where it comes nearest. In that state, it has 5 O at 2.26 to 2.64 Å, and one La atom has moved 1.3 Å away from it.", "Where La has a partly filled d or f shell, its levels are less sure, since r²SCAN misplaces such a shell. The spin isn't settled, since with no unpaired electrons the charge of −1 lies only about 0.01 eV higher than with two. Much of the conduction-band bottom lies on La, whose 4f levels r²SCAN misplaces, so the defect's levels are less sure than usual.", "At a charge of +1 the search missed a lower structure, that of the next charge, so its energy and levels aren't settled.", "These numbers aren't settled, and are only for information. The charges that came out stable are +3, +2, 0 and −1. With the Fermi level at the valence-band top, the formation energy came out at 3.04 eV at a charge of +1 and 13.19 eV at −1. Counted from the valence-band top, the runs put the level (+2/0) at 4.52 eV and the level (0/−1) at 6.00 eV.", "O₂ is taken as no richer than at 1000 K and 1 bar, and all else is at 0 K. With the Fermi level less than 2.11 eV above the valence-band top its energy is below zero, so it would form until it had pushed the Fermi level back.", "The size correction reaches 2.4 eV, so the energy at a charge of +3 is less sure. Each charge's spin was chosen at a k-point that splits degenerate levels, and in PBEsol unless another came close there, so a higher one may be the true one. Only its likeliest places were calculated, so a lower one may have been missed. Only the nearest neighbours are listed, so longer bonds may be left out. HSE06 often makes so wide a gap too narrow, by a few tenths of an eV or, in the widest, by over 2 eV, so levels may lie further from one edge or both than is given, and one just inside the true gap may be missed. The edges' error also passes into the formation energies of charged states, and of those with a shallow or localised carrier.", "The remaining notes are on the crystal's structure and ground state.", "The crystal lies 18 meV per atom above another structure of this formula, in space group P4_1."], "on_the_method": {"known_error": "This sort of defect wasn't checked systematically, but donors' levels deeper than 0.1 eV were 0.4 eV from measured ones on average, and anion vacancies' 0.6 eV; formation energies were 0.5 eV off for Schottky and Frenkel pairs, nearly all in halides, and a like calculation of neutral oxygen vacancies was 0.8 eV off."}}, "run_times": {"this_property": ["Our DFT code, r²SCAN single point (22 atoms, 36 k-points): 34 s on 4 vCPUs (Intel Xeon).", "Our DFT code, HSE06 single point with band energies (22 atoms, 3×3×3 k-mesh, bands at 2 k-points): 97 s on 16 vCPUs (AMD EPYC).", "Our DFT code, r²SCAN single point with band energies (22 atoms, 72 k-points, bands at 4 k-points): 18 s on 16 vCPUs (Intel Xeon).", "Our DFT code, r²SCAN DFPT Γ-point phonons, permittivity and Born charges with their ground state (22 atoms, 36 k-points, further k-points of its own for the field's response): 75 s on 16 vCPUs (AMD EPYC).", "pydefect, finite-size charge corrections, 23 runs: 2 to 3 s each on 4 vCPUs, summing to 49 s.", "Its runs, timed or not, include those on the perfect crystal, and any on an element, but not those behind its hull of competing phases."]}}